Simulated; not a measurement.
{"formula": "Pt2CuIn", "space_group": "P4/mmm", "property": "plasma frequency and Fermi velocity", "method": {"name": "r²SCAN", "program": "The DFT code and BoltzTraP2 26.3.1", "known_error": "In our tests on 28 metals, its plasma frequencies missed the measured ones by 13% in the median and were mostly too high, most of all in the magnets Fe and FeSn, at 1.7 and 2.6 times the measured."}, "notes": ["BoltzTraP2 interpolated the bands from 729 irreducible k-points. The sums over the Fermi surface are at 300 K, without spin–orbit coupling. The plasma frequency is Drude's, unscreened. All electrons are taken to have one mean free path λ, which isn't calculated. Correlations that make electrons heavier are left out.", "The remaining notes are on the crystal's structure and ground state.", "A real form can lie above another if it is made at high pressure or temperature. DFT can also misrank two forms, as r²SCAN puts rutile above anatase, and hcp Co above bcc."], "caution": "The crystal's structure or ground state is in some doubt; see the notes after the results.", "structure": {"cell": {"a": 4.041, "c": 3.775}, "sites": [["Pt", "2e", 0, 0.5, 0.5], ["Cu", "1a", 0, 0, 0], ["In", "1c", 0.5, 0.5, 0]], "relaxed_in": "r²SCAN", "starting_structure": "a calculated one from the Materials Project"}, "values": {"plasma_frequency_eV": 5.01, "rms_fermi_velocity_1e5_m_per_s": 7.64, "resistivity_times_mean_free_path_1e-16_ohm_m2": 15.9, "lowest_plasma_frequency_eV": 4.44, "highest_plasma_frequency_eV": 6.0, "resistivity_times_mean_free_path_along_best_axis_1e-16_ohm_m2": 11.9, "resistivity_times_mean_free_path_along_worst_axis_1e-16_ohm_m2": 19.2}, "ground_state": {"method": "r²SCAN", "program": "dft", "energy_above_hull_meV_per_atom": 9, "magnetic_order": "none"}, "notes_on_the_results": {"notes": ["The plasma frequency is 4.44 eV in the ab plane and 6.00 along c, with a root mean square of 5.01.", "The resistivity times λ is 19.2 × 10⁻¹⁶ Ω m² in the ab plane and 11.9 along c, with a harmonic mean of 15.9.", "The remaining notes are on the crystal's structure and ground state.", "The crystal lies 9 meV per atom above another structure of this formula, one from OQMD in space group I4/mmm."]}, "run_times": {"this_property": ["r²SCAN single point with band energies, 5 runs (4 atoms, 686 k-points): from 8 s (bands at 125 k-points) to 19 s (bands at 729 k-points) on 4 vCPUs (AMD EPYC), summing to 64 s.", "BoltzTraP2, band interpolation and Boltzmann transport, 3 runs (4 atoms, 4 bands): from 7 s (125 irreducible k-points) to 10 s (729 irreducible k-points) on 4 vCPUs (AMD EPYC), summing to 25 s.", "Together these used 5.9 vCPU-minutes."]}}